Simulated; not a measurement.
{"formula": "Na3CoGa3O8", "space_group": "R-3m", "property": "magnetic ground state among collinear orders", "method": {"name": "r²SCAN+U (U = 2.3 eV on Co)", "program": "dft", "known_error": "On oxides and halides with a U in our tests, it told rightly whether a magnet has a net moment or is an antiferromagnet in 158 of 184, missed measured ordered moments by 0.3 μB on average, and gave an order to 10 of 11 that really have none. Its competing phases and elements may have used any of our builds. Put on one zero, their energies agreed within 0.13 meV per atom in nine of ten, but about one magnetic run in fifty ended in another state."}, "notes": ["The moments are spins alone, and a site's is that within a sphere whose radius is about 0.4 of its atom's shortest bond.", "A label such as O2 counts that element's sites, in the structure's order.", "In our tests on oxides, the gap in r²SCAN with a U missed measured ones by 0.5 eV on average, and was about as often too wide as too narrow."], "caution": "Some of these results are doubtful; see the notes after them.", "values": {"magnetic_order": "ferromagnetic", "kind_of_order_is_decided_in_this_method": false, "net_moment_μB_per_formula_unit": 1.0, "magnetisation_T": 0.073, "site_moments_μB": {"Co": 1.08, "O2": -0.03}, "list_of_orders": [{"order": "spins opposed in 2/3 of the Co–Co pairs at 5.86 Å and 2/3 at 6.35 Å", "energy_meV_per_magnetic_atom": -0.3}, {"order": "spins opposed in 2/3 of the Co–Co pairs at 5.86 Å and 1/3 at 6.35 Å", "energy_meV_per_magnetic_atom": -0.3}, {"order": "spins opposed in none of the Co–Co pairs at 5.86 Å and all at 6.35 Å", "energy_meV_per_magnetic_atom": 0.0}, {"order": "parallel spins", "energy_meV_per_magnetic_atom": 0}]}, "structure": {"cell": {"a": 5.863, "c": 16.106}, "sites": [["Na", "9d", 0.5, 0, 0.5], ["Co", "3a", 0, 0, 0], ["Ga", "9e", 0.5, 0, 0], ["O", "6c", 0, 0, 0.2684], ["O", "18h", 0.1592, 0.8408, 0.0625]], "relaxed_in": "r²SCAN+U (U = 2.3 eV on Co)", "starting_structure": "a calculated one from the Alexandria database"}, "ground_state": {"method": "r²SCAN+U", "program": "dft", "energy_above_hull_meV_per_atom": 17}, "notes_on_the_results": {"notes": ["By their coarse meshes of k-points, the list's energies can be several meV off.", "The lowest orders that were compared lie within 1 meV per magnetic atom of each other, so in this method the crystal would order only below about 10 K, if at all, unless other pairs of spins couple more strongly.", "The magnetic order is undecided, since the lowest states are too close to rank with confidence. One of them has opposed spins and no net moment, and the values are for another.", "No state is clearly lower than this one, of those found from nine collinear starts. The list's distances and energies, per Co, are from rougher runs with fewer k-points, on the structure relaxed from parallel spins. With the full k-points, and relaxed only where that promised a gain, the best other state lies 0.3 meV per Co lower. That is so slight that parallel spins are shown by convention. The gap depends on the order: in r²SCAN+U and on the same k-points, another state, with opposed spins and no net moment, has a gap that is 0.18 eV wider. In the rougher runs, an opposed order at −0.3 meV per Co has a gap in r²SCAN+U that is 0.27 eV wider than parallel spins'. The list leaves out the state without moments, which lies at +836.", "The electrons with a U may settle in several states, and this is the lowest that a search found in this cell."]}}